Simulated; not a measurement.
{"formula": "Sc5ZrPt4", "space_group": "P4/mmm", "property": "electric field gradients and quadrupole couplings", "method": {"name": "r²SCAN", "program": "dft", "known_error": "These runs use's own PAW data, which differ from the ground state's."}, "notes": ["The gradients are for atoms at rest. Vzz is the tensor's principal value of largest size. A coupling is the size of eQVzz/h, for the isotope's tabulated quadrupole moment Q (Stone, IAEA, INDC(NDS)-0833, 2021). A site's number counts its element's sites in the structure's order.", "Spin–orbit coupling is left out, which can move the gradients at and beside Pt. In our tests it moved some heavy elements' by next to nothing, and Bi's in Bi₂Se₃ by over half."], "caution": "Some of these results are doubtful; see the notes after them.", "structure": {"cell": {"a": 3.288, "c": 17.484}, "sites": [["Sc", "1a", 0, 0, 0], ["Sc", "2g", 0, 0, 0.1881], ["Sc", "2g", 0, 0, 0.3732], ["Zr", "1d", 0.5, 0.5, 0.5], ["Pt", "2h", 0.5, 0.5, 0.0946], ["Pt", "2h", 0.5, 0.5, 0.2812]], "relaxed_in": "r²SCAN", "starting_structure": "a calculated one from the Alexandria database"}, "values": {"sites": {"Sc1": {"Vzz_1e21_V_per_m2": 0.08, "asymmetry": 0.0, "isotope": "45Sc", "quadrupole_coupling_size_MHz": 0.439, "highest_NQR_line_MHz": 0.094}, "Sc2": {"Vzz_1e21_V_per_m2": 0.51, "asymmetry": 0.0, "isotope": "45Sc", "quadrupole_coupling_size_MHz": 2.69, "highest_NQR_line_MHz": 0.577}, "Sc3": {"Vzz_1e21_V_per_m2": null}, "Zr": {"Vzz_1e21_V_per_m2": 5.48, "asymmetry": 0.0, "isotope": "91Zr", "quadrupole_coupling_size_MHz": 23.3, "highest_NQR_line_MHz": 7.0}, "Pt1": {"Vzz_1e21_V_per_m2": -3.4, "asymmetry": 0.0, "Vzz_axis": "along c"}, "Pt2": {"Vzz_1e21_V_per_m2": -5.52, "asymmetry": 0.0, "Vzz_axis": "along c"}}}, "ground_state": {"method": "r²SCAN", "program": "dft", "energy_above_hull_meV_per_atom": 94, "magnetic_order": "none"}, "notes_on_the_results": {"notes": ["In 10²¹ V/m², Vzz comes out as −0.1 (asymmetry 0.00) at Sc3. That isn't given as a value, since it changes much with the k-points.", "By Löwdin's projections in the DFT code, Pt1's d orbitals hold 9.05 electrons, and dxy + dx²−y² − (dxz + dyz)/2 − dz² is 0.00, with z along the axis of Vzz; Pt2's d orbitals hold 9.05 electrons, and dxy + dx²−y² − (dxz + dyz)/2 − dz² is +0.02, with z along the axis of Vzz. These counts move charge from anions to cations, so they compare only between sites with like neighbours, and to about 0.03 electron. A positive imbalance makes Vzz more positive, but uneven p orbitals, which aren't counted, often outweigh it.", "The gradient at Pt1 and Pt2 is what is left of large parts that cancel.", "At Sc1, Sc2 and Zr, a coarser mesh of k-points may change the gradient by up to a quarter, or by 0.04 × 10²¹ V/m² where it is small.", "We haven't compared a gradient at Pt1 and Pt2 with measurement, so the known error doesn't cover it."]}, "run_times": {"this_property": ["r²SCAN single point with electric field gradients (10 atoms, 2,028 k-points): 72 s on 4 vCPUs (Intel Xeon).", "r²SCAN single point with electric field gradients on a coarser k-mesh as a check (10 atoms, 1,024 k-points): 93 s on 4 vCPUs (Intel Xeon).", "r²SCAN single point (10 atoms, 512 k-points): 77 s on 4 vCPUs (Intel Xeon).", "Together these used 16 vCPU-minutes."]}}